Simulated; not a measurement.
{"formula": "YOF", "space_group": "Pbca", "property": "lattice thermal conductivity", "of": {"temperature_K": 300}, "method": {"name": "the phonons' Boltzmann equation with three-phonon, four-phonon and isotope scattering, and wave-like tunnelling between branches, on forces from r²SCAN", "program": "The DFT code, phono3py 4.13 and FourPhonon 1.3, with our own scripts for the force constants", "known_error": "Our test against measurement left out runs that failed such a check."}, "notes": ["The crystal is taken as perfectly ordered, and any mixing of its elements on one kind of site, as in a solid solution, would usually lower the conductivity, and greatly if their masses differ widely.", "An element's sites are numbered in the order in which the structure lists them.", "Wavevectors q are in the reciprocal axes of the conventional cell.", "The remaining notes are on the crystal's structure and ground state.", "The gap in r²SCAN is typically 20 to 30% too narrow, by our tests."], "caution": "Some of these results are doubtful; see the notes after them.", "structure": {"cell": {"a": 5.427, "b": 10.813, "c": 10.738}, "sites": [["Y", "8c", 0.2115, 0.0139, 0.1257], ["Y", "8c", 0.2407, 0.2367, 0.3758], ["O", "8c", 0.0078, 0.6321, 0.5048], ["O", "8c", 0.019, 0.625, 0.2419], ["F", "8c", 0.0084, 0.6161, 0.9922], ["F", "8c", 0.0118, 0.1253, 0.742]], "relaxed_in": "r²SCAN", "starting_structure": "a calculated one from the Open Quantum Materials Database"}, "values": {"conductivity_W_per_m_K": null}, "ground_state": {"method": "r²SCAN", "program": "dft", "energy_above_hull_meV_per_atom": 23, "magnetic_order": "none"}, "notes_on_the_results": {"notes": ["The conductivity isn't settled, since the mesh of phonons is too coarse for it.", "The solution itself came to 4.79 W/(m K), as a mean over directions. That and the figures below may be far off, and count as no values. The force constants were fitted to the forces in 36 randomly displaced supercells, with Born charges found by perturbation theory with r²SCAN.", "By direction, the solution came to 5.29 W/(m K) along a, 4.41 along b and 4.68 along c.", "The heat capacity is 2.61 MJ/(m³ K). In displacements as large as classical thermal motion's, the cubic forces are 14% of the harmonic ones. The strongest bonds set that figure, which says little of a loosely held atom. Over all the modes, most of which carry little heat, the phonons' widths are on average 3.1% of their frequencies. Four-phonon collisions make 8% of the scattering of those that carry the heat.", "Half of the heat is carried by phonons below 75 cm⁻¹, and nine tenths below 206, in a spectrum that reaches 594. Half is carried by free paths of over 23 nm, in modes that hold 0.72% of the heat capacity. Half is carried by phonons that are faster than 3.5 km/s, and half by those that live longer than 6.8 ps. These medians follow whichever modes still carry the heat, so more scattering can raise them.", "By frequency, 73% of the heat is carried below 100 cm⁻¹, and from there, in steps of 50 cm⁻¹, the shares are 10, 7, 3 and 3%, with 4% above 300. By branch, counted from the lowest at each wavevector, the first 6 carry 16, 28, 7, 3, 18 and 2%, and the other 138 together 26%.", "These are the 8 modes with the largest shares of the heat on this mesh of 63 wavevectors, each with its number of equivalent wavevectors, its frequency, speed and lifetime, and their joint share: branch 5 at q = (0, 0, 1/3), ×2, 76 cm⁻¹, 7.0 km/s, 13 ps, 7.4%; branch 2 at q = (1/7, 1/3, 0), ×4, 58 cm⁻¹, 4.0 km/s, 20 ps, 5.7%; branch 5 at q = (0, 1/3, 0), ×2, 74 cm⁻¹, 6.9 km/s, 9.2 ps, 5.0%; branch 2 at q = (0, 1/3, 1/3), ×4, 62 cm⁻¹, 3.8 km/s, 17 ps, 4.6%; branch 2 at q = (1/7, 0, 1/3), ×4, 59 cm⁻¹, 4.1 km/s, 15 ps, 4.3%; branch 2 at q = (1/7, 1/3, 1/3), ×8, 68 cm⁻¹, 3.6 km/s, 9.8 ps, 4.0%; branch 3 at q = (1/7, 0, 0), ×2, 64 cm⁻¹, 7.0 km/s, 9.5 ps, 4.0%; branch 1 at q = (1/7, 1/3, 1/3), ×8, 65 cm⁻¹, 3.6 km/s, 9.5 ps, 3.9%. The modes nearest Γ also stand for the longer waves that the mesh misses, so their shares, and those of the lowest frequencies, depend on the mesh.", "It would be 8% higher without four-phonon scattering, the same with one isotope of each element, and the same by relaxation times, which treat every collision as resisting the flow. Tunnelling between modes gives 20% of it, or 0.97 W/(m K), which is left out of the shares of the heat above. Our own correction for the longest sound waves, which phono3py's mesh samples poorly, gives 17% of the conductivity. In grains of 100 nm, whose walls scatter every phonon, it is 3.78 W/(m K), or 79% as much. That includes 0.97 W/(m K) of tunnelling, which was calculated again with the walls' scattering added to the modes' widths. Of the heat in those grains, tunnelling aside, half is carried below 84 cm⁻¹ and nine tenths below 256, and the lowest three branches carry 45%. With tunnelling, the conductivity within such a grain is 4.31 W/(m K) along a, 3.47 along b and 3.56 along c. Tunnelling isn't calculated again for the mean values without four-phonon scattering and with one isotope of each element, but is held at 0.97 W/(m K).", "By the fitted force constants, the lowest optical mode at Γ is 80 cm⁻¹, moving the atoms mostly along a, with 61% of its kinetic energy on F (54% on F2) and 35% on Y (19% on Y1 and 16% on Y2); and the lowest mode of the waves that double the cell, at q = (0, 0, 1/2), is 48 cm⁻¹, moving the atoms mostly along a, with 70% of its kinetic energy on Y (35% on Y1 and 34% on Y2), 19% on F (11% on F2) and 12% on O. A mode can be low because its atoms are heavy, so these shares needn't show which atom is held most loosely.", "A separate calculation of its harmonic spectrum, by frozen waves, found no imaginary mode at its own wavevectors.", "The remaining notes are on the crystal's structure and ground state.", "The crystal lies 23 meV per atom above another structure of this formula, a measured one (COD 2106385) in space group R-3m."]}, "run_times": {"this_property": ["Drawing of randomly displaced supercells: 4 s on 4 vCPUs (AMD EPYC).", "r²SCAN single point, 40 runs: from 9 s (144 atoms, 1 k-point) to 1.8 min (240 atoms, 4 k-points) on 16 vCPUs, summing to 22 min.", "r²SCAN DFPT permittivity and Born charges with their ground state (48 atoms, 24 k-points, further k-points of its own for the field's response): 55 s on 16 vCPUs (AMD EPYC).", "phono3py and FourPhonon, phonon Boltzmann transport with three-phonon scattering and randomly sampled four-phonon processes, after a fit of force constants to given forces (48 atoms, 63 three-phonon q-points): 9.1 min on 16 vCPUs (AMD EPYC).", "Together these used 8.5 vCPU-hours."]}}